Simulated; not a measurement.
{"formula": "La3MgIn3", "space_group": "C2/m", "property": "plasma frequency and Fermi velocity", "method": {"name": "r²SCAN", "program": "The DFT code and BoltzTraP2 26.3.1", "known_error": "In our tests on 28 metals, its plasma frequencies missed the measured ones by 13% in the median and were mostly too high, most of all in the magnets Fe and FeSn, at 1.7 and 2.6 times the measured."}, "notes": ["BoltzTraP2 interpolated the bands from 1009 irreducible k-points. The sums over the Fermi surface are at 300 K, without spin–orbit coupling. The plasma frequency is Drude's, unscreened. All electrons are taken to have one mean free path λ, which isn't calculated. Correlations that make electrons heavier are left out.", "These are the figures of the magnetic order that is given, and can change much with that order."], "caution": "The crystal's structure or ground state is in some doubt; see the notes after the results.", "values": {"plasma_frequency_eV": 1.58, "rms_fermi_velocity_1e5_m_per_s": 2.17, "resistivity_times_mean_free_path_1e-16_ohm_m2": 48.1, "lowest_plasma_frequency_eV": 1.2, "highest_plasma_frequency_eV": 1.88, "resistivity_times_mean_free_path_along_best_axis_1e-16_ohm_m2": 37.5, "resistivity_times_mean_free_path_along_worst_axis_1e-16_ohm_m2": 76.9, "spin_polarisation_of_current_percent": 3}, "structure": {"cell": {"a": 12.032, "b": 4.895, "c": 15.798, "beta": 109.97}, "sites": [["La", "4i", 0.0288, 0, 0.3789], ["La", "4i", 0.0945, 0, 0.9168], ["La", "4i", 0.243, 0, 0.2206], ["Mg", "4i", 0.2573, 0, 0.5954], ["In", "4i", 0.3742, 0, 0.4502], ["In", "4i", 0.3845, 0, 0.9277], ["In", "4i", 0.4598, 0, 0.7659]], "relaxed_in": "r²SCAN", "starting_structure": "a calculated one from the Alexandria database"}, "ground_state": {"method": "r²SCAN", "program": "dft", "energy_above_hull_meV_per_atom": 35, "magnetic_order": "ferromagnetic"}, "notes_on_the_results": {"notes": ["The plasma frequency is 1.88 eV along b, 1.58 at 19° from a and 1.20 at 19° from the normal to the ab plane, with a root mean square of 1.58.", "The resistivity times λ is 37.5 × 10⁻¹⁶ Ω m² along b, 44.1 at 20° from a and 76.9 at 4° from [101], with a harmonic mean of 48.1.", "The mean plasma frequency is 1.14 eV for the majority spin and 1.10 eV for the minority spin, which add in squares. In these sums the two spins have 0.43 and 0.21 states per eV and atom, with root-mean-square velocities of 1.90 and 2.63 × 10⁵ m/s. With one relaxation time, the current's spin polarisation is 3%, in favour of the majority spin.", "The remaining notes are on the crystal's structure and ground state.", "DFT often gives a metal weak moments that the real one lacks, so this one's may not be real."]}, "run_times": {"this_property": ["r²SCAN single point with band energies, 8 runs (14 atoms, 240 k-points, spin-polarised): from 83 s (bands at 58 k-points) to 3.9 min (bands at 320 k-points) on 16 vCPUs (AMD EPYC), summing to 21 min.", "BoltzTraP2, band interpolation and Boltzmann transport, 4 runs (14 atoms, 21 bands): from 4 s (58 irreducible k-points) to 7 s (1,009 irreducible k-points) on 4 vCPUs (AMD EPYC), summing to 20 s.", "Together these used 5.5 vCPU-hours."]}}